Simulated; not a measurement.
{"property": "adsorption energy", "adsorbate": "tBuNH2", "adsorbate_name": "tert-butylamine", "adsorbate_formula": "C4H11N", "surface": "Ru(0001), with a full layer of H in fcc hollows", "series": ["Adsorption of ammonia and the primary amines, RNH2, on Ru(0001), with a full layer of H in fcc hollows, changing the group R", "Adsorption of tBuNH2 on Ru(0001), changing how the surface is ended"], "definition": "The energy of the slab with one adsorbate, less those of the relaxed clean slab and the free adsorbate, so that a negative one means binding. It has no zero-point, thermal or spin–orbit term.", "method": "Plane-wave PAW DFT, with a dipole correction and Gaussian smearing of 0.2 eV, extrapolated to none. r²SCAN+rVV10 relaxed the slabs at a cutoff of 570 eV with a shifted 2×2 mesh, and their energies are single points with a shifted 3×3 mesh. rev-vdW-DF2 and vdW-DF2 each relaxed the lowest structure and its references again, with no search of its own (so a looser form may be lower in it) and with the slab scaled to its own lattice, at 510 eV (570 for vdW-DF2). The free adsorbate is in a box, at Γ with 0.01 eV of smearing, relaxed from a conformer that the learned potential OrbMol chose. The DFT code's cutoffs are the middle of a smooth edge, and its single points have its search for lower electronic states. The slab's runs have no spin.", "slab": "The slab was cut from the bulk crystal, with 4 atomic layers. The lowest 2 are held at the bulk's places. Its cell has 64 Ru and 16 H, and one adsorbate on one side, which is 0.99 per nm².", "search": "The learned potential PET-MAD with D3 and another learned potential proposed poses from 240 starts and 48 further moves. DFT took a few steps in 10 trials, and went on to relax 3. The search was for the whole molecule, and didn't look for its reactions, whose products may lie much lower. Starts were put in contact, so a barrier may lie between the gas and a structure here.", "known_errors": "This sort of face wasn't checked against measurements. On others r²SCAN+rVV10 mostly bound small adsorbates too strongly, with mean errors of 23% for atoms, radicals and CO on bare metals, 31% for other molecules there and 41% on bare conducting compounds. Against the RPA on its own structures, on Cu, Ru, Mo and TiN, r²SCAN+rVV10 bound molecules more strongly by 0.42 eV on average (44%, in 38 cases), and atoms and radicals by 0.45 eV (12%, in 17). rev-vdW-DF2 did so by 21% and 13%. In 70 random cases, two searches that were at least as thorough as this one differed by over 0.05 eV in five (by up to 1.2 eV, or about 50%), and in a sixth only one of them found a minimum with the molecule whole. So a lower structure is missed in a few per cent or more. In 25 cases, 1.3 to 2 times the area moved the energy by 0.02 eV on average (1%), and 0.19 at most. On ten metallic faces two more held layers moved CO's and O's energies by 0.06 eV on average (2%), and by 0.13 at most.", "adsorption_energy_eV": {"r²SCAN+rVV10": -0.59, "rev-vdW-DF2": -0.5, "vdW-DF2": -0.42}, "agreement": "The 3 functionals agree on the sign. They span 0.17 eV, or 29% of r²SCAN+rVV10's value.", "log10_of_the_desorption_rate_per_s": {"about": "Only an estimate, which takes the binding energy for the barrier. Its prefactor of 1e16 per second is assumed, and could be off by two or three powers of ten. Each 0.1 eV of error in the energy is about another, and r²SCAN+rVV10 mostly binds too strongly, so the true rate is probably higher, and may lie outside the range. A reaction may come first.", "150 °C": {"r²SCAN+rVV10": 9, "range_over_the_functionals": [9, 11]}, "300 °C": {"r²SCAN+rVV10": 11, "range_over_the_functionals": [11, 12]}}, "in_r²SCAN+rVV10": {"geometry": {"about": "A bond here is a distance within 0.4 Å of the sum of two covalent radii, or 0.3 Å with H, and a partial one within about 0.7 Å.", "binding": "Its N is near enough to the surface's Ru for a long or partial bond.", "bonds_to_the_surface": {"adsorbate N (which had bonds to 1 C and 2 H) to surface Ru (which had 3 H among its neighbours)": {"ang": [2.6], "bond_index_ICOBI": [0.17]}}, "height_of_its_lowest_N_over_the_outermost_Ru_ang": 2.69, "its_most_changed_bonds_free_and_adsorbed_ang": {"C–N": [[1.473, 1.489]]}, "angles_free_and_adsorbed_deg": {"at its bonded N": [[106.1, 109.6, 109.6], [106.2, 109.1, 109.2]]}, "largest_move_in_the_slab_but_for_H_ang": {"Ru": 0.1}, "shortest_distance_to_its_periodic_images_ang": 6.47}, "parts_of_the_energy_eV": {"straining_the_slab": 0.17, "straining_the_adsorbate": 0.04, "between_its_periodic_images_without_the_slab": 0.0, "joining_the_two_in_those_shapes": -0.8}, "rVV10's_term_within_the_whole_eV": -0.43, "bader_charges_e": {"net_on_the_adsorbate's_atoms": 0.12, "at_its_closest_bonds_before_and_after": {"adsorbate N (which had bonds to 1 C and 2 H)": [-1.03, -1.02], "surface Ru (which had 3 H among its neighbours)": [0.21, 0.3]}}, "dipole_of_the_free_adsorbate_debye": 1.21, "work_function_clean_and_covered_eV": [5.08, 4.05], "d_band_centre_of_the_clean_site_from_the_fermi_level_eV": {"Ru": -1.82}, "other_relaxed_structures": [{"binding": "Its N is near enough to the surface's Ru for a long or partial bond.", "closest_bonds": ["adsorbate N (which had bonds to 1 C and 2 H) to surface Ru (which had 3 H among its neighbours), 2.84 Å"], "energy_from_the_same_zero_eV": -0.54}, {"binding": "It has become C4H12N (with H from the slab, with no bond to the surface). Within the slab 3 Ru–H bonds opened.", "energy_from_the_same_zero_eV": -0.52}], "structure": {"about": "In Å, from the slab's nearest atom, with z along the outward normal.", "cell_ang": [[10.788, 0.0, 0.0], [-5.394, 9.343, 0.0], [0.0, 0.0, 28.0]], "adsorbate": ["C 1.24 -3.31 2.83", "C -0.01 -2.43 2.89", "C -1.27 -3.29 2.84", "C 0.00 -1.59 4.17", "N 0.00 -1.52 1.71", "H 1.22 -3.96 1.96", "H 2.14 -2.70 2.79", "H 1.29 -3.93 3.73", "H -1.34 -3.91 3.73", "H -2.17 -2.66 2.79", "H -1.27 -3.94 1.96", "H 0.89 -0.96 4.21", "H -0.01 -2.23 5.05", "H -0.88 -0.94 4.21", "H -0.81 -0.89 1.77", "H 0.82 -0.92 1.76"], "nearest_atoms_of_the_slab": ["H 0.00 0.00 0.00", "H -1.47 -2.59 0.03", "H 1.46 -2.58 0.02", "H 0.00 -4.85 0.05", "H -2.71 -4.87 0.05", "H 2.71 -4.87 0.05", "Ru 0.00 -1.75 -0.87", "H 2.67 -0.21 0.07", "H -2.67 -0.20 0.07", "Ru 1.35 -4.09 -0.99", "Ru -1.36 -4.09 -0.98", "Ru -1.36 0.60 -0.98", "Ru 1.36 0.60 -0.98", "H -4.05 -2.52 0.06", "H 4.05 -2.53 0.06", "Ru 2.71 -1.75 -0.98", "Ru -2.71 -1.75 -0.98", "H -1.36 2.15 0.05", "H 1.36 2.15 0.06", "H 1.34 -7.20 0.05", "H -1.34 -7.20 0.06"]}}, "as_the_other_functionals_relaxed_it": {"rev-vdW-DF2": {"lattice_longer_by_percent": 0.5, "distance_from_its_N_to_Ru_ang": 2.71}, "vdW-DF2": {"lattice_longer_by_percent": 3.6, "binding": "No atom of it is within bonding distance of the surface, and it has no ordinary hydrogen bond.", "distance_from_its_N_to_Ru_ang": 3.13}}, "orbital_levels_from_the_vacuum_eV": {"about": "An empty level within 1.2 eV of the vacuum is left out.", "r²SCAN+rVV10": {"free_adsorbate": {"highest_filled": -5.71}}}, "runs_below": "They are those on the slab with its adsorbate, and any that ran out of memory. The references' had like inputs, and are left out with their warnings. The first steps were stopped after six on purpose, which the DFT code can call a failure.", "run_times": ["relaxations with a learned potential, and not DFT (96 atoms): 18 s on one shared H100.", "search for poses with the learned potential PET-MAD-S 1.6.0 and D3 (96 atoms): 819 s on 16 vCPUs (AMD EPYC).", "r²SCAN+rVV10 first steps from several poses in the DFT code, 3 runs (96 atoms): 540 to 2,083 s each on 8 vCPUs (AMD EPYC, Intel Xeon).", "r²SCAN+rVV10 relaxation, 2 runs (96 atoms): 102 to 114 s each on 8 vCPUs (AMD EPYC).", "r²SCAN+rVV10 single point, 3 runs (96 atoms): 472 to 954 s each on 8 vCPUs (AMD EPYC).", "rev-vdW-DF2 relaxation (96 atoms): 256 s on 8 vCPUs (AMD EPYC).", "rev-vdW-DF2 single point (96 atoms): 158 s on 8 vCPUs (AMD EPYC).", "vdW-DF2 relaxation (96 atoms): 831 s on 8 vCPUs (AMD EPYC).", "vdW-DF2 single point (96 atoms): 158 s on 8 vCPUs (AMD EPYC)."]}